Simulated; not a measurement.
{"formula": "CuGaTe2", "space_group": "I-42d", "property": "the elastic constants, and the bulk, shear and Young's moduli", "method": {"name": "small strains, starting from the crystal as relaxed in rVV10", "program": "VASP 6.6.1", "run_in": "rVV10", "as_run": ["VASP strained the relaxed crystal, in rVV10."], "in_general": "The cell is strained slightly along each independent direction, its atoms are relaxed, and the elastic constants are read from the stresses, in the ground state's own method and magnetic order. The moduli are Hill's means for a dense polycrystal at 0 K. They say how a perfect crystal gives at first, and nothing of when it yields or breaks. Our DFT code, VASP or ABINIT gives the forces and stresses, and our own scripts fit the constants to them. Outside our DFT code they also relax the atoms, and they correct VASP's stress for its cutoff."}, "notes": ["VASP strained the relaxed crystal, in rVV10."], "structure": {"cell": {"a": 6.132, "c": 12.254}, "sites": [["Cu", "4a", 0, 0, 0], ["Ga", "4b", 0, 0, 0.5], ["Te", "8d", 0.2361, 0.25, 0.125]], "relaxed_in": "rVV10", "starting_structure": "a calculated one from the Materials Project"}, "values": {"bulk_modulus_in_GPa": 47, "shear_modulus_in_GPa": 23, "Young's_modulus_in_GPa": 59}, "notes_on_the_results": {"notes": ["Elastic constants in GPa (atoms relaxed under strains of about 2%, x along a and y in the plane of a and b): C₁₁ = 66.6, C₁₂ = 38.1, C₁₃ = 37.2, C₃₃ = 65.6, C₄₄ = 30.9, C₆₆ = 31.5.", "A polycrystal, by Hill's mean: bulk modulus 47.1 GPa, shear modulus 22.8 GPa, Young's modulus 58.9 GPa, Poisson's ratio 0.29."]}, "run_times": {"this_calculation": ["The learned potential PET-OMat, finite-difference Hessian to precondition DFT's relaxation, 4 runs (8 atoms): 10 s each on 4 vCPUs (Intel Xeon), summing to 40 s.", "VASP, rVV10 relaxation in a fixed cell for the elastic constants, 4 runs (8 atoms, 11×11×11 k-mesh, 3 steps): 8.4 to 32 min each on 16 vCPUs, summing to 84 min.", "Together these used 23 vCPU-hours."]}}